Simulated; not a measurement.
{"formula": "YbAg3P2S8", "space_group": "C2/c", "property": "orbital make-up of the electronic states", "method": {"name": "r²SCAN, with Löwdin's projections of the states", "program": "our DFT code", "known_error": "In our tests on 61 crystals, our DFT code and VASP agreed within 0.05 eV on a centre and 1 point on a share nine times in ten, but another choice of orbitals often changes a share by 10 to 60% of itself, and typically moves a centre by 0.1 eV, or by 0.3 for an early metal's d and 0.7 for a metal's p."}, "notes": ["Our DFT code projects the states on free atoms' orbitals, made orthogonal by Löwdin's method, and our own script averages over energy, so counts and shares are approximate.", "A shell's centre is the mean energy of the middle 80% of its filled states, over all its element's atoms, and its marks are the means around their 10% and 90% points. Its count includes its share of the bonds, so a formally empty shell has one too.", "Energies are from the Fermi level, and states are counted down to −12 eV, or −17 for Yb 5d, P 3p and S 3p. A shell may have gaps between its marks, so its centre is a mean and needn't be a level. Weight in a distant band can pull a mark far out, and the centre too.", "Densities of states are of both spins, and are converged to about 5%, except beside narrow peaks and in dips. Those at the Fermi level are averaged over about 0.1 eV, so beside a steep edge they take in its tail.", "The rest of the states lies in shells that aren't named, such as most elements' outer s, or in no orbital, as between the atoms. Most metals' empty p shells aren't projected on, so their neighbours' counts and shares take in part of that weight.", "The d shell of Yb is wide enough to take in part of the neighbours' states, so its weight in the filled states and at the Fermi level can be too high.", "These states are calculated without spin–orbit coupling, which would split Yb 4f.", "The remaining notes are on the crystal's structure and ground state.", "r²SCAN binds trivalent Yb too weakly, by about 0.6 eV for each Yb atom beyond its usual error, and divalent YbCl₂ by 0.4, in our tests against measurement. It also puts Yb's filled 4f levels too high, which narrows the gap of a compound of divalent Yb or closes it.", "r²SCAN can give a metal moments that are too large, or that the real one lacks, and can choose the wrong order."], "caution": "The crystal's structure or ground state is in some doubt; see the notes after the results.", "values": {"filled_shells": {"Ag 4d": {"electrons_per_atom": 9.8, "centre_eV": -3.19, "lower_mark_eV": -4.4, "upper_mark_eV": -1.5}, "Yb 5d": {"electrons_per_atom": 1.8, "centre_eV": null, "lower_mark_eV": null, "upper_mark_eV": -1.0}, "Yb 4f": {"electrons_per_atom": 13.4, "centre_eV": -1.33, "lower_mark_eV": -2.0, "upper_mark_eV": -0.7}, "P 3p": {"electrons_per_atom": 2.8, "centre_eV": null, "lower_mark_eV": null, "upper_mark_eV": -4.0}, "S 3p": {"electrons_per_atom": 4.6, "centre_eV": -2.9, "lower_mark_eV": -6.2, "upper_mark_eV": -0.7}}, "states_at_the_fermi_level_per_eV_per_atom": 0.58, "mean_states_per_eV_per_atom_in_ranges_from_the_fermi_level": {"−1.5 to 0 eV": 1.13, "−0.3 to 0 eV": 0.43, "0 to 0.3 eV": 0.24, "0 to 1.5 eV": 0.049}, "shares_at_the_fermi_level_percent": {"Yb 4f": 44, "S 3p": 41, "Ag 4d": 12, "Yb 5d": 1, "the rest": 2}, "states_at_the_fermi_level_per_eV_per_atom_of_its_element": {"Ag 4d": 0.32, "Yb 5d": 0.062, "Yb 4f": 3.6, "P 3p": 0.017, "S 3p": 0.41}}, "structure": {"cell": {"a": 16.943, "b": 9.275, "c": 9.454, "beta": 123.37}, "sites": [["Ag", "4e", 0, 0.0719, 0.25], ["Ag", "8f", 0.1506, 0.1129, 0.772], ["Yb", "4e", 0, 0.4675, 0.25], ["P", "8f", 0.0978, 0.2577, 0.0672], ["S", "8f", 0.0421, 0.3221, 0.5827], ["S", "8f", 0.1254, 0.0527, 0.0216], ["S", "8f", 0.134, 0.2605, 0.3116], ["S", "8f", 0.1697, 0.4063, 0.0227]], "relaxed_in": "r²SCAN", "starting_structure": "a guess, made by putting other elements into another crystal's structure, and relaxing or resizing it with learned potentials"}, "ground_state": {"method": "r²SCAN", "program": "our DFT code", "energy_above_hull_meV_per_atom": 0, "magnetic_order": "antiferromagnetic"}, "notes_on_the_results": {"notes": ["Part of Yb 5d lies far down, among the s bands, which pull its lower mark down to −14.2 eV, and can pull its centre too, which comes out at −5.53 eV, so neither is given as a value.", "Part of P 3p lies far down, among the s bands, which pull its lower mark down to −13.4 eV, and can pull its centre too, which comes out at −8.02 eV, so neither is given as a value.", "Within 1.5 eV of the Fermi level the density of states, per eV and atom and averaged over about 0.1 eV, is highest (2.47) at −1.45 eV. It stays above half of that from −1.68 to −1.23 eV, which reaches beyond those 1.5 eV. Within 1.5 eV of the Fermi level it is lowest (0.000) at +1.30 eV.", "The remaining notes are on the crystal's structure and ground state.", "The ground state's Fermi level lies about 0.1 eV below a gap of about 2.4 eV, with 4 holes between them for every 56 atoms.", "With an open 4f shell on Yb, the crystal may really have a gap: in our tests r²SCAN left none in NaYbS₂, to which HSE06 gave 2.2 eV."]}, "run_times": {"this_property": ["Our DFT code, r²SCAN single point with density of states (56 atoms, 48 k-points, 245-point k-mesh for the density of states, spin-polarised): 26 min on 16 vCPUs (Intel Xeon)."]}}